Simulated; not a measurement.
{"formula": "Hf3FeCo8", "space_group": "R3m", "property": "magnetic moments under pressure", "method": {"name": "r²SCAN, from cells of slightly less and more volume with the shape and atoms relaxed, at 0 K", "program": "dft", "known_error": "In our tests of r²SCAN on three strongly magnetic metals, the net moment's fall with pressure was within 12% of the measured one in two of them, but three times too small in YFe₂, and in 29 crystals whose d ln m/d ln V was 1 or more, another meta-GGA found no magnetic order in half, and typically differed by a factor of two in the rest."}, "notes": ["The values leave out spin–orbit coupling.", "The remaining notes are on the crystal's structure and ground state.", "r²SCAN puts the magnetic metals Cr, Fe and Co too low in energy beside many of their compounds, so one that has been made can seem unstable, most of all where that element is among its competing phases.", "r²SCAN can give a metal moments that are too large, or that the real one lacks, and can choose the wrong order."], "structure": {"cell": {"a": 4.809, "c": 23.612}, "sites": [["Hf", "3a", 0, 0, 0], ["Hf", "3a", 0, 0, 0.1276], ["Hf", "3a", 0, 0, 0.5104], ["Fe", "3a", 0, 0, 0.6312], ["Co", "3a", 0, 0, 0.3164], ["Co", "3a", 0, 0, 0.8163], ["Co", "9b", 0.1672, 0.8328, 0.3991], ["Co", "9b", 0.1662, 0.8338, 0.9007]], "relaxed_in": "r²SCAN", "starting_structure": "a calculated one from the Alexandria database"}, "values": {"log_moment_slope_with_log_volume": 0.96, "hydrostatic_bulk_modulus_GPa": 185}, "ground_state": {"method": "r²SCAN", "program": "dft", "energy_above_hull_meV_per_atom": 47, "magnetic_order": "ferromagnetic"}, "notes_on_the_results": {"notes": ["With 2% less and more volume (steps of 0.02 in ln V), and the shape and atoms relaxed, in the same magnetic order, the pressure changes by +3.86 and −3.53 GPa, which is a bulk modulus of 185 GPa. Each 1% of volume changes a by 0.33% and c by 0.34%.", "The integral of the spin density's size, which is 1.52 μB per atom, changes by −1.92% when squeezed and by +1.91% when stretched, so d ln m/d ln V is 0.96. The net moment changes by −0.142 and +0.146 μB per formula unit."]}, "run_times": {"this_property": ["r²SCAN relaxation in a fixed cell, 5 runs (12 atoms, 500 k-points, spin-polarised): from 37 s (2 steps) to 51 s (3 steps) on 16 vCPUs (AMD EPYC), summing to 3.6 min."]}}